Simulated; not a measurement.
{"formula": "Sr3B2S6", "space_group": "C2/c", "property": "point defect", "of": {"defect": "interstitial H"}, "method": {"name": "DD-RSH-CAM supercell at one k-point, with the atoms held where r²SCAN left them after a search in PBEsol, and corrected for its size", "program": "VASP 6.6.1, with our DFT code for the band gap and the permittivities, and pydefect 0.10.1 for the correction", "known_error": "Hydrogen's levels were 0.13 eV from measured ones on average in eight semiconductors, though in wide gaps it came out deep where a shallow state is also seen."}, "notes": ["Charges from +1 to −1 were calculated, in a supercell of 66 atoms whose images lie 10.2 Å apart. There, at one mean-value k-point, away from Γ, VASP relaxed ten defect structures with PBEsol, and then, with r²SCAN, the best at each charge that the defect held. A relaxation stops, often at its first step in the second functional, once it is predicted to gain under 4 meV more in the first or 8 meV in the second, and that gain is counted. One that runs out of steps may have up to 50 meV left. The size correction (after Kumagai and Oba) uses a static permittivity of 8.8 to 9.2 by axis.", "VASP then ran DD-RSH-CAM on four of the defect's structures and on the perfect cell, with the atoms held. Those are the states that were stable in r²SCAN or might become so, and the hybrid hasn't tested any other charge. The valence-band top is the perfect cell's highest level, moved by r²SCAN's step from its k-point to the true top, and the gap of 4.2 eV is DD-RSH-CAM's by our DFT code. DD-RSH-CAM's share of exact exchange falls from 100% at short range to 24% at long range, which is the inverse of the crystal's electronic permittivity, and is half way between at 0.4 Å.", "Only its likeliest places were calculated, so a lower one may have been missed. Only the nearest neighbours are listed, so longer bonds may be left out.", "The remaining notes are on the crystal's structure and ground state.", "The gap in r²SCAN is typically 20 to 30% too narrow, by our tests."], "structure": {"cell": {"a": 10.241, "b": 6.646, "c": 15.512, "beta": 102.3}, "sites": [["Sr", "4e", 0, 0.0192, 0.25], ["Sr", "8f", 0.1628, 0.4862, 0.5868], ["B", "8f", 0.1386, 0.3967, 0.8649], ["S", "8f", 0.0744, 0.2027, 0.9294], ["S", "8f", 0.111, 0.3416, 0.3923], ["S", "8f", 0.2218, 0.3069, 0.7801]], "relaxed_in": "r²SCAN", "starting_structure": "a measured one from the Crystallography Open Database"}, "values": {"host_band_gap_eV": 4.23, "stable_charges": [1, -1], "transition_levels": [{"charges": "+1/-1", "above_valence_band_eV": 2.04, "below_conduction_band_eV": 2.19}]}, "ground_state": {"method": "r²SCAN", "program": "our DFT code", "energy_above_hull_meV_per_atom": 0, "magnetic_order": "none"}, "notes_on_the_results": {"notes": ["As the Fermi level rises through the gap, the defect's charge goes from +1 to −1. (+1/−1) lies 2.04 eV above the valence-band top and 2.19 eV below the conduction-band bottom. It takes more than one electron at once (negative U), and there the charge 0 lies 1.04 eV higher.", "Counting from the valence-band top, the study from r²SCAN's energies, in HSE06's gap of 3.3 eV, has (+1/−1) at 1.43 eV. That puts (+1/−1) 1.87 eV below HSE06's conduction-band bottom.", "At a charge of +1, it has 1 S at 1.40 Å. At a charge of −1, it has 1 B at 1.23 Å."]}, "run_times": {"this_property": ["Our DFT code, r²SCAN DFPT permittivity and Born charges with their ground state (22 atoms, 32 k-points, further k-points of its own for the field's response): 33 s on 16 vCPUs (AMD EPYC).", "Our DFT code, RPA@r²SCAN dielectric matrix at one q-point with its ground state (22 atoms, 3 k-points, 2,151 empty bands, 100 eV screening cutoff): 1.9 min on 16 vCPUs (AMD EPYC).", "Our DFT code, DD-RSH-CAM single point (22 atoms, 30 k-points): 1.9 min on 32 vCPUs (AMD EPYC).", "Our DFT code, DD-RSH-CAM's screened stand-in single point with band energies (22 atoms, 30 k-points, bands at 4 k-points): 3.0 min on 32 vCPUs (AMD EPYC).", "Our DFT code, r²SCAN single point (22 atoms, 24 k-points): 12 s on 4 vCPUs (AMD EPYC).", "Our DFT code, HSE06 single point with band energies (22 atoms, 30 k-points, bands at 4 k-points): 2.3 min on 32 vCPUs (AMD EPYC).", "Our DFT code, r²SCAN single point with band energies (22 atoms, 36 k-points, bands at 4 k-points): 18 s on 4 vCPUs (AMD EPYC).", "Our DFT code, r²SCAN DFPT Γ-point phonons, permittivity and Born charges with their ground state (22 atoms, 32 k-points, further k-points of its own for the field's response): 81 s on 16 vCPUs (AMD EPYC).", "pydefect, finite-size charge corrections, 20 runs: 2 to 5 s each on 4 vCPUs (AMD EPYC), summing to 60 s.", "Its runs, timed or not, include those on the perfect crystal, and the semilocal search for the defect's structures."]}}